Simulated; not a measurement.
{"formula": "La8Ir3AsTe4", "space_group": "R-3m", "property": "relaxed structure and formation energy", "method": {"name": "r²SCAN+rVV10", "program": "our DFT code"}, "notes": ["A learned potential took the relaxation's first steps, and DFT finished it. No distortion of lower symmetry was looked for, except any that an order of spins or orbitals brings, so the crystal may be unstable against one.", "The values with spin–orbit coupling rest on a further run, with no atom moved and the spins started along c. All the others leave it out. In our tests on six compounds, our DFT code and VASP differed by 0.01 eV per atom on average in the coupling's effect on the formation energy.", "The hull is built from a list of measured and predicted phases of these elements, in the same method. Most of those were relaxed by a learned potential and then loosely by DFT, which in a few left the potential's cell as it was.", "In our tests the cohesive energies of 22 transition metals missed by 0.4 eV per atom on average, and a compound carries its elements' errors in proportion.", "The states at the Fermi level are averaged over about 0.1 eV.", "A label such as La1 counts that element's sites, in the structure's order.", "The formation energy is relative to double hcp La, fcc Ir, grey As and trigonal Te.", "Our list of phases has no other structure of this formula, so none was compared."], "caution": "Some of these results are doubtful; see the notes after them.", "values": {"formation_energy_eV_per_atom": -1.428, "energy_above_hull_meV_per_atom": 33, "cohesive_energy_eV_per_atom": 5.78, "band_gap_eV": 0.0, "states_at_fermi_level_per_eV_per_atom": 0.57, "unenhanced_sommerfeld_coefficient_mJ_per_K2_per_mol_of_atoms": 1.35, "density_g_per_cm3": 7.72, "volume_Å3_per_atom": 30.57, "magnetic_order": "ferromagnetic", "kind_of_order_is_decided_in_this_method": false, "net_moment_μB_per_formula_unit": 0.66, "formation_energy_with_spin_orbit_eV_per_atom": -1.408, "band_gap_with_spin_orbit_eV": 0.0, "dimensions_of_bonding": 3, "is_polar": false, "nearest_neighbours_Å": {"La–Ir": 2.93, "La–As": 3.03, "La–Te": 3.25}, "neighbours": {"La1": "3 Ir at 2.97 Å and 3 Te at 3.30 Å", "La2": "2 Ir at 2.93 Å, 1 As at 3.03 Å and 3 Te (1 at 3.25 and 2 at 3.35 Å)", "Ir": "6 La (4 at 2.93 and 2 at 2.97 Å) [octahedron, angles 86 to 94°]", "As": "6 La at 3.03 Å [AsLa₆ octahedron, angles 85 to 95°]", "Te1": "6 La at 3.25 Å [TeLa₆ octahedron, angles 80 to 100°]", "Te2": "6 La (2 at 3.30 and 4 at 3.35 Å) [TeLa₆ octahedron, angles 81 to 99°]"}, "lowest_mixture_of_other_formulas": [{"formula": "La6IrTe5", "space_group": "C2/m", "share_of_atoms": 0.45, "formation_energy_eV_per_atom": -1.688, "structure_is_by_analogy": true}, {"formula": "LaIr", "space_group": "P6_3/mmc", "share_of_atoms": 0.3, "formation_energy_eV_per_atom": -0.748, "structure_is_from": "Alexandria"}, {"formula": "La2AsTe", "space_group": "R-3m", "share_of_atoms": 0.25, "formation_energy_eV_per_atom": -1.906, "structure_is_from": "Alexandria"}], "energy_above_that_mixture_meV_per_atom": 33}, "structure": {"cell": {"a": 8.651, "c": 22.64}, "sites": [["La", "6c", 0, 0, 0.2377], ["La", "18h", 0.1611, 0.8389, 0.0965], ["Ir", "9d", 0.5, 0, 0.5], ["As", "3b", 0, 0, 0.5], ["Te", "3a", 0, 0, 0], ["Te", "9e", 0.5, 0, 0]], "relaxed_in": "r²SCAN+rVV10", "before_relaxation": {"source": "a calculated one from the Alexandria database", "space_group": "R-3m", "cell": {"a": 8.689, "c": 22.745}, "sites": [["La", "6c", 0, 0, 0.2378], ["La", "18h", 0.1614, 0.8386, 0.0963], ["Ir", "9d", 0.5, 0, 0.5], ["As", "3b", 0, 0, 0.5], ["Te", "3a", 0, 0, 0], ["Te", "9e", 0.5, 0, 0]]}}, "notes_on_the_results": {"notes": ["Through its 3 Te, La1 shares edges with 3 La, and corners with 9 La (La–Te–La 81 to 180°). Through its 1 As and 3 Te, La2 shares edges with 5 La, and corners with 10 La (La–As/Te–La 80 to 180°). That count leaves out Ir.", "The magnetic order is undecided, since a rougher run with opposed spins, which are slight within the atomic spheres, ended near or below parallel spins and wasn't followed up. DFT often gives a metal weak moments that the real one lacks, so this one's may not be real.", "Its states at the Fermi level have no value with spin–orbit coupling, since the ground state and the further runs with it and without it don't all have the same net moment, which may or may not be the coupling's doing."], "on_the_method": {"known_error": "On compounds with a large volume per atom in our tests, it missed measured formation enthalpies by 0.06 eV per atom and volumes by 1.7% on average. Its competing phases and elements may have used any of our builds. Put on one zero, their energies agreed within 0.13 meV per atom in nine of ten, but about one magnetic run in fifty ended in another state."}}, "run_times": {"relaxation_and_ground_state": ["The learned potential PET-MAD, first guess at the structure, which DFT may not use (16 atoms): 14 s on 4 vCPUs (AMD EPYC).", "Our DFT code, r²SCAN+rVV10 single point, 2 runs (16 atoms): 22 s (4×4×4 k-mesh, light settings) and 29 s (25 k-points, spin-polarised) on 4 vCPUs.", "Our DFT code, r²SCAN+rVV10 single point, 8 runs (spin-polarised): from 10 s (16 atoms, 4×4×4 k-mesh, light settings) to 67 s (16 atoms, 448 k-points) on 16 vCPUs (AMD EPYC), summing to 3.1 min.", "Our DFT code, r²SCAN+rVV10 relaxation, 2 runs (16 atoms, 108 k-points, spin-polarised, 4 steps): 34 to 43 s each on 16 vCPUs (AMD EPYC).", "Our DFT code, r²SCAN+rVV10 single point with band energies (16 atoms, 448 k-points, bands at 60 k-points, spin-polarised): 1.7 min on 16 vCPUs (AMD EPYC).", "Our DFT code, r²SCAN+rVV10 single point with density of states (16 atoms, 50 k-points, 400-point k-mesh for the density of states, spin-polarised): 36 s on 16 vCPUs (AMD EPYC).", "Our DFT code, r²SCAN+rVV10+SOC single point with density of states (16 atoms, 50 k-points, 400-point k-mesh for the density of states): 1.8 min on 16 vCPUs (AMD EPYC).", "Together these used 2.4 vCPU-hours."]}}